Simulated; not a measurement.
{"fragment": "Al(N(CH3)2)(C2H5)", "formula": "AlC4H11N", "face": "Al₃Sc(111)", "about": "Part of a network of reactions for the thermal atomic layer deposition of Al3Sc on itself. The slab was cut from the crystal at rev-vdW-DF2's lattice (a = 4.094 Å), and is 7.3 Å thick, with its lowest 50% of atoms held and Al and Sc outermost. In rev-vdW-DF2 it had the lowest surface energy of 9 endings of 5 low-index faces that aren't polar, each in its smallest cell, at chemical potentials midway between those of the film's equilibria with its two neighbouring solids. In rev-vdW-DF2's tests of this slab with Cl, CO and an adatom, a finer k-mesh than the energies' moved an energy of adsorption by up to 0.03 eV (2.3%), a wider cell (where the site was the same) by 0.04 eV (2.8%), and more held layers by 0.11 eV (7.6%), where the percentages are of those energies' mean size.", "method": "Plane-wave PAW DFT. rev-vdW-DF2 made the structures and vibrations, from starts that learned potentials proposed, and r²SCAN+rVV10, optB88-vdW and RPBE are single points on those structures. optB88-vdW is close kin to rev-vdW-DF2, so their agreement shows little, and RPBE has no dispersion, so it binds large fragments too weakly. A star marks what is adsorbed. Each fragment is alone in its cell on a clean face, where a film that grows is crowded and rough. Energies are electronic, with no zero-point energy unless they say so. The slab is Al48Sc16, with its lowest 32 atoms held, in a cell of 1.16 nm² by 25 Å, with a dipole correction. Its k-mesh is 2×2 shifted for structures and 3×3 shifted for energies, which are extrapolated from a Gaussian smearing of 0.2 eV. Each energy had a search for lower electronic states. rev-vdW-DF2's also tested for a magnet, and the other methods have spin only where it found one. Free molecules and solids were relaxed in rev-vdW-DF2 too, in cells and meshes of their own, and each method has one cutoff for them and the slab. Atoms count as bonded within 1.22 times the sum of their covalent radii plus 0.1 Å, and hollows of different stacking aren't told apart. Wavenumbers are with the slab held still, so by the reduced mass the stretch of a bond to one of its atoms is too low, by up to about half where that atom is much the lighter.", "search": "The learned potential PET-MAD relaxed 112 starts, which were made by docking it at random sites. It then tried 96 changes to the lowest. Another learned potential relaxed 144 more starts. DFT relaxed 5 of the proposed structures.", "known_errors": ["Against 9 binding energies of H, O and small molecules on Ru, Rh and Ir, derived from measurements, the mean absolute error was 0.33 eV (29% of the mean size) in rev-vdW-DF2, 0.49 (43%) in r²SCAN+rVV10, 0.33 (29%) in optB88-vdW and 0.29 (25%) in RPBE. In rev-vdW-DF2, all of them were too strong. RPBE's error is mostly that of NH₃ and two alkanes, which it binds too weakly or not at all. In rev-vdW-DF2, 7 differences between them of over 0.2 eV (0.61 on average) were 25% off, and 100% had the right sign. So rev-vdW-DF2 missed our pass mark (0.2 eV and 25%, with differences under 50% off and 85% right in sign). Trends between faces are barely tested. No measured case had a halogen, a precursor or a large ligand, or was on Mo or a compound.", "In all 26 whole reactions that were checked against tabulated enthalpies (of metal halides, carbonyls and RuO₄), all four methods put the way from the gaseous precursor to the film too far uphill, by a mean 1.6 to 1.9 eV a molecule (47% to 57% of the mean size). Their spread doesn't show this error, and how it's shared among the steps is unknown.", "A random 75 early fragments were searched again, about three times as hard and from another seed. In rev-vdW-DF2 that found a state over 0.1 eV lower (3% of a mean formation energy) in 6 of them, by at most 0.8 eV. The larger ones among them had had about 50 to 65 starts on PET-MAD, where later ones have 112."], "first_starts_that_became_something_else_on_PET-MAD": {"Al(N(CH3)2)* + C2H5*": 2}, "formation_energy_eV": {"reaction": "Al(solid) + 4 CH4(g) + NH3(g) → Al(N(CH3)2)(C2H5)* + 4 H2(g)", "rev-vdW-DF2": 1.51, "r²SCAN+rVV10": 1.85, "optB88-vdW": 1.26, "RPBE": 3.11, "range": "1.85 eV, 96% of their mean size (0.59 eV without RPBE)", "signs": "agree"}, "in_rev-vdW-DF2": {"bonded": "Al to 2 Al and 1 Sc; N to 1 Sc", "bonds_to_the_slab_Å": {"Al1–Al(s)": [2.66, 2.66], "Al1–Sc(s)": [2.87], "N13–Sc(s)": [2.31]}, "own_bonds_Å": {"Al1–C2": 1.98, "C2–C5": 1.53, "Al1–N13": 1.93, "C9–N13": 1.48, "N13–C14": 1.48}, "bader_charge_e": -0.02, "bader_charges_e": {"Al1": 1.52, "C2": -0.65, "C5": 0.04, "C9": 0.3, "N13": -1.38, "C14": 0.3}, "work_function_eV": {"clean": 4.43, "with_it": 4.04}, "d_band_centre_of_the_bonded_atoms_when_clean_eV": 1.95, "largest_move_of_a_slab_atom_Å": 0.26, "wavenumbers_cm-1": "51 59 71 75 102 115 166 169 179 219 243 250 260 263 344 423 513 576 589 895 897 933 1000 1022 1074 1089 1124 1162 1200 1213 1360 1382 1392 1408 1416 1430 1434 1436 1446 1449 2865 2868 2900 2911 2912 2917 2933 2966 2972 2973 2975", "poses_and_their_eV_above_it_on_the_structures_mesh": [["Al to 2 Al and 1 Sc; N to 1 Sc", 0.0], ["Al to 2 Al and 1 Sc; N to 1 Sc", 0.02]], "structure_Å": "Al1 0.00 0.00 2.06; C2 0.91 -0.54 3.74; H3 0.15 -1.09 4.32; H4 1.08 0.40 4.30; C5 2.21 -1.34 3.66; H6 2.61 -1.58 4.66; H7 2.06 -2.30 3.13; H8 2.99 -0.80 3.11; C9 -1.47 2.23 3.09; H10 -1.24 2.06 4.16; H11 -0.65 2.82 2.66; H12 -2.39 2.85 3.04; N13 -1.65 0.96 2.37; C14 -2.67 0.17 3.09; H15 -2.40 0.06 4.16; H16 -3.66 0.66 3.04; H17 -2.77 -0.83 2.66; Sc(s) -1.78 1.03 0.07; Al(s) 1.15 1.13 -0.05; Al(s) -0.40 -1.56 -0.05"}, "run_times": ["a search for a fragment's poses with the learned potential PET-MAD (81 atoms): 951 s on 16 vCPUs (AMD EPYC).", "relaxations with a learned potential, and not DFT (81 atoms): 41 s on one shared H100.", "rev-vdW-DF2 relaxation of a slab, 6 runs (64 to 81 atoms): 17 to 226 s each on 16 vCPUs (AMD EPYC).", "rev-vdW-DF2 single point on a slab, with a search for lower electronic states, 3 runs (64 to 81 atoms): 14 to 139 s each on 16 vCPUs (AMD EPYC).", "r²SCAN+rVV10 single point on a slab, with a search for lower electronic states, 2 runs (64 to 81 atoms): 59 to 109 s each on 16 vCPUs (AMD EPYC, Intel Xeon).", "optB88-vdW single point on a slab, with a search for lower electronic states, 2 runs (64 to 81 atoms): 23 to 29 s each on 16 vCPUs (AMD EPYC).", "RPBE single point on a slab, with a search for lower electronic states, 2 runs (64 to 81 atoms): 12 to 23 s each on 16 vCPUs (AMD EPYC).", "rev-vdW-DF2 force constants of an adsorbate by finite differences in the DFT code, 3 runs (81 atoms): 321 to 445 s each on 16 vCPUs (AMD EPYC)."]}